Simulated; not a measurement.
{"formula": "CaRhIr2Al4", "space_group": "R-3m", "property": "optical response and colour of a metal", "method": {"name": "r²SCAN", "program": "dft", "known_error": "In our tests on 21 metals, its reflectance near 633 nm missed the measured one by 4 percentage points in the median, but by 19 to 28 in copper, TiN and AuAl₂, and in an earlier test by 38 in VN."}, "notes": ["The spectrum is that of independent particles, without local fields or spin–orbit coupling. The free electrons' damping isn't calculated, but taken as 0.1 eV. The transitions between bands are smeared by 0.1 eV, and their lifetimes, which would smooth peaks and dips, are left out.", "A reflectance is a flat surface's at normal incidence, and the colour is that of its mirror reflection in daylight. They and ε are means over polarisations. The film is free-standing and has that mean ε, and the sunlight is AM1.5G. The sphere is far smaller than the wavelength, and a value for a range is a mean over photon energy.", "The lowest plasmon is taken as the first energy at which ε₁ rises through zero with an ε₂ under 2, or under 5 if that zero is sharp. The strongest peak of energy loss can lie far higher. Over 8 eV ε₁ often grazes zero, so the plasmon can be many eV wide, and another zero could have counted. Its energy hasn't been tested against measurement."], "structure": {"cell": {"a": 4.204, "c": 26.202}, "sites": [["Ca", "3a", 0, 0, 0], ["Rh", "3b", 0, 0, 0.5], ["Ir", "6c", 0, 0, 0.2357], ["Al", "6c", 0, 0, 0.133], ["Al", "6c", 0, 0, 0.4072]], "relaxed_in": "r²SCAN", "starting_structure": "a calculated one from the Alexandria database"}, "values": {"unscreened_plasma_energy_of_free_electrons_eV": 3.51, "least_unscreened_plasma_energy_over_polarisations_eV": 1.32, "polarisation_of_plasmon_and_onset": "across c", "lowest_plasmon_eV": 17.7, "interband_onset_eV": null, "reflectance_percent": {"450 nm": 46, "550 nm": 57, "633 nm": 54, "650 nm": 55}, "permittivity_at_633_nm": {"ε1": 0.94, "ε2": 21}, "interband_ε2": {"0.5 eV": 33, "0.75 eV": 38, "1 eV": 20, "1.25 eV": 20, "1.5 eV": 21, "2 eV": 20, "3 eV": 10, "5 eV": 5.2}, "colour_CIELAB": {"L*": 79, "a*": -4, "b*": 8, "C*": 9}, "sunlight_absorbed_by_an_opaque_piece_percent": 46, "daylight_through_a_10_nm_film_percent": 24, "width_of_hyperbolic_range_eV": 0.09, "absorption_of_a_small_sphere_in_water_um2_per_um3": {"400 to 700 nm": 19, "700 to 1350 nm": 5.0}, "mean_interband_ε2_from_800_to_2500_nm": 26}, "ground_state": {"method": "r²SCAN", "program": "dft", "energy_above_hull_meV_per_atom": 70, "magnetic_order": "none"}, "notes_on_the_results": {"notes": ["The free electrons' plasma energy is 3.51 eV (4.2 across c and 1.3 along c). The plasmon is given for light polarised across c, where the crystal conducts best. That polarisation's ε₁ first rises through zero at 1.25 eV, but with an ε₂ of 23 that is too damped to count as a plasmon. The lowest zero that is sharp, or has little loss, is the plasmon at 17.70 eV.", "Up to 8 eV, the mean ε₂ of the transitions between bands has local peaks of 41 at 0.7 eV, 24 at 1.8 eV and 8.0 at 4.1 eV. For light polarised across c, the ε₂ of the transitions between bands is already over 1 at 0.3 eV, the lowest energy that is looked at, so no onset is given. A clear window, in which it stays under 1 just above the plasmon, is looked for only where the plasmon lies under 5 eV.", "At 633 nm, by axis, ε is −1.7 + 18i across c and 6.1 + 26i along c.", "Between 0.5 and 5 eV, a small sphere of it in water absorbs with its most prominent peak at 4.64 eV, where its cross-section for each volume is 66 μm² per μm³ and ε is −0.79 + 5.6i for the polarisation that absorbs most. The sphere's plasmon needs ε₁ near −3.5 and a small ε₂.", "From 0.3 eV, the lowest energy that is looked at, to 0.39 eV the crystal is hyperbolic: ε₁ is negative for one polarisation and positive for another, and in both larger in size than ε₂. The loss matters least at 0.32 eV, where ε is −116 + 73i across c and 20 + 13i along c. Its upper end is set by the negative ε₁, and just beyond it ε is −53 + 55i across c."]}, "run_times": {"this_property": ["r²SCAN single point with independent-particle optics (8 atoms, 400 k-points, 98 bands, k·p interpolation between the k-points): 52 s on 4 vCPUs (AMD EPYC)."]}}